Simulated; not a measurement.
{"formula": "Sr2SnO4", "space_group": "P4_2/ncm", "property": "Mössbauer parameters", "of": {"nucleus": "119Sn"}, "method": {"name": "r²SCAN", "program": "dft", "known_error": "In our tests its isomer shifts missed 27 measured ones by 0.12 mm/s on average, and its splittings were typically a quarter off, and too large for tin(II)."}, "notes": ["The parameters are for atoms at rest. The splitting has the sign of eQVzz, for the excited nucleus's tabulated quadrupole moment Q of −132 mb (Stone, IAEA, INDC(NDS)-0833, 2021).", "The isomer shift is against CaSnO₃ or SnO₂, from the density at the nucleus by a straight line that is fitted to measured shifts. How well it ranks similar crystals hasn't been tested.", "Spin–orbit coupling is left out, which can move the gradients at and beside Sn. In our tests it moved some heavy elements' by next to nothing, and Bi's in Bi₂Se₃ by over half.", "The remaining notes are on the crystal's structure and ground state.", "The gap in r²SCAN is typically 20 to 30% too narrow, by our tests."], "values": {"sites": {"Sn": {"isomer_shift_mm_per_s": 0.11, "quadrupole_splitting_mm_per_s": 0.65, "Vzz_1e21_V_per_m2": -7.74, "asymmetry": 0.21, "Vzz_axis": "towards a neighbouring O"}}}, "structure": {"origin_choice": 2, "cell": {"a": 5.773, "c": 12.502}, "sites": [["Sr", "8i", 0.0116, 0.0116, 0.1468], ["Sn", "4c", 0, 0, 0.5], ["O", "4a", 0.75, 0.25, 0], ["O", "4e", 0.25, 0.25, 0.4753], ["O", "8i", 0.0364, 0.0364, 0.6628]], "relaxed_in": "r²SCAN", "starting_structure": "a calculated one from the Materials Project"}, "ground_state": {"method": "r²SCAN", "program": "dft", "energy_above_hull_meV_per_atom": 0, "magnetic_order": "none"}, "notes_on_the_results": {"notes": ["By Löwdin's projections, Sn's valence shell holds 0.74 s and 1.52 p electrons, of which the p orbital along the axis of Vzz holds 0.52 electrons, and the two across it 0.50 each on average. These counts move charge from anions to cations, so they compare only between sites with like neighbours, and to about 0.03 electron. So small an imbalance says little about the gradient. In a few test crystals an s electron was worth about +3.6 mm/s of shift, and a p electron −0.4.", "The remaining notes are on the crystal's structure and ground state.", "The crystal's relaxation began in space group Pccn with 28 atoms in the primitive cell, and ended within 0.03 Å of the higher symmetry of space group P4_2/ncm."]}, "run_times": {"this_property": ["r²SCAN single point with electric field gradients (28 atoms, 100 k-points): 11 s on 16 vCPUs (Intel Xeon).", "r²SCAN single point (28 atoms, 100 k-points): 15 s on 16 vCPUs (AMD EPYC).", "Together these used 6.9 vCPU-minutes."]}}